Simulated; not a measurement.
{"formula": "Ra2ScNpO6", "space_group": "Fm-3m", "property": "magnetic ground state among collinear orders", "method": {"name": "r²SCAN", "program": "dft", "known_error": "On compounds of Ce, Yb and the actinides in our tests, it told rightly whether a magnet has a net moment or is an antiferromagnet in 29 of 41, and gave moments to 30 of 43 that have no magnetic order."}, "notes": ["The moments are spins alone, and a site's is that within a sphere whose radius is about 0.4 of its atom's shortest bond.", "The values with spin–orbit coupling rest on a further run, with no atom moved and the spins started along c. All the others leave it out. A small change in an actinide's spin doesn't show that the coupling matters little.", "Nearly all the compounds of Ra from which the hull is built are copies of like elements' compounds, so a missing competing phase is likelier than usual.", "A partly filled 5f shell has several states in r²SCAN, and a calculation can end in one that is up to 0.1 eV per atom above the lowest, with another gap and another ranking of the magnetic orders.", "The moments on neptunium are the spins alone, without the orbital moment, which opposes the spin and is usually as large or larger. The real moments on neptunium, and their order, may be quite different, or they may vanish.", "r²SCAN puts the filled 5f levels of neptunium too high and the empty ones too low, so the real gap may be much wider than r²SCAN's, as it was by 1.5 to 2 eV in our tests of three dioxides.", "With spin–orbit coupling a gap in r²SCAN is usually too narrow, so it needn't be nearer the real one than the gap without."], "caution": "Some of these results are doubtful; see the notes after them.", "values": {"magnetic_order": "antiferromagnetic", "kind_of_order_is_decided_in_this_method": true, "net_moment_μB_per_formula_unit": 0.0, "site_moments_μB": {"Np": [1.82, -1.82], "O": [0.03, -0.03]}, "with_spin_orbit": {"sizes_of_spin_moments_μB": {"Np": 1.69}}, "without_it_on_the_same_k_points": {"sizes_of_spin_moments_μB": {"Np": 1.82}}, "list_of_orders_from_another_structure_or_filling": [{"order": "the ground state's order (spins opposed in half of the Np–Np pairs at 6.06 Å)", "energy_meV_per_magnetic_atom": -393}, {"order": "spins opposed in 2/3 of the Np–Np pairs at 6.06 Å", "energy_meV_per_magnetic_atom": -54}, {"order": "parallel spins", "energy_meV_per_magnetic_atom": 0}, {"order": "no moments", "energy_meV_per_magnetic_atom": 138}]}, "structure": {"cell": {"a": 8.572}, "sites": [["Ra", "8c", 0.25, 0.25, 0.25], ["Sc", "4a", 0, 0, 0], ["Np", "4b", 0.5, 0.5, 0.5], ["O", "24e", 0.2491, 0, 0]], "relaxed_in": "r²SCAN", "starting_structure": "a guess, made by putting other elements into another crystal's structure, with its cell estimated from like compounds, by learned potentials and a fit to DFT's volumes"}, "ground_state": {"method": "r²SCAN", "program": "dft", "energy_above_hull_meV_per_atom": 0}, "notes_on_the_results": {"notes": ["By their coarse meshes of k-points, the list's energies can be several meV off.", "Spins are opposed in half of the Np–Np pairs at 6.06 Å and in all at 8.57 Å. The spins form alternating (111) layers, 4.9 Å apart. With its spins parallel, the net moment is 2.00 μB per formula unit, which counts the spin outside the spheres too.", "This is the lowest state found from eight collinear starts. The list's distances and energies, per Np, are from rougher runs with fewer k-points, on the structure to which parallel spins first relaxed. With the two compared states relaxed and with the full k-points, this state lies 1.1 meV per Np below parallel spins. In the list, the states at −54 and 0 are metals.", "The starting structure's symmetry leaves electrons in a partly filled degenerate level, which this order's lower symmetry splits. Parallel spins weren't found with the same distortion, so the small difference between the two may hold more than a coupling of the spins.", "Spin–orbit coupling, which the search of orders leaves out, splits an f shell's levels by itself, so the real crystal may gain nothing by distorting.", "In its magnetic order, a distortion strains the crystal by up to 0.4%, which is averaged out in the structure that is given.", "The list is from before parallel spins gained 397 meV per Np, so its differences hold much of that gain, and aren't couplings of the spins."]}}